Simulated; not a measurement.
{"formula": "Rb2PaO4", "space_group": "I4/mmm", "property": "magnetic ground state among collinear orders", "method": {"name": "r²SCAN", "program": "dft", "known_error": "On oxides and halides that come out as metals without a U in our tests, it told rightly whether a magnet has a net moment or is an antiferromagnet in 25 of 44, and gave moments to 32 of 38 that have no magnetic order. Its competing phases and elements may have used any of our builds. Put on one zero, their energies agreed within 0.13 meV per atom in nine of ten, but about one magnetic run in fifty ended in another state."}, "notes": ["The moments are spins alone, and a site's is that within a sphere whose radius is about 0.4 of its atom's shortest bond.", "A label such as O1 counts that element's sites, in the structure's order.", "The values with spin–orbit coupling rest on a further run, with no atom moved and the spins started along c. All the others leave it out.", "Few compounds of Pa have been made, so a missing competing phase is likelier than usual.", "Without a U, r²SCAN can turn an insulating oxide or halide with moments into a metal.", "r²SCAN can give a metal moments that are too large, or that the real one lacks, and can choose the wrong order."], "caution": "Some of these results are doubtful; see the notes after them.", "values": {"magnetic_order": "ferromagnetic", "kind_of_order_is_decided_in_this_method": false, "net_moment_μB_per_formula_unit": 1.0, "magnetisation_T": 0.085, "site_moments_μB": {"Pa": 0.11, "O1": 0.13, "O2": 0.27}, "spin_polarisation_at_fermi_level_percent": -94, "whole_band_gap_of_the_insulating_spin_eV": 3.81, "with_spin_orbit": {"sizes_of_spin_moments_μB": {"O": 0.07}, "net_spin_moment_μB_per_formula_unit": 0.35}, "without_it_on_the_same_k_points": {"sizes_of_spin_moments_μB": {"O": {"from": 0.13, "to": 0.27}}, "net_spin_moment_μB_per_formula_unit": 1.0}, "list_of_orders": [{"order": "parallel spins", "energy_meV_per_magnetic_atom": 0}, {"order": "spins opposed in all of the O2–O2 pairs at 4.32 Å and none at 4.44 Å", "energy_meV_per_magnetic_atom": 0.1}, {"order": "spins opposed in half of the O2–O2 pairs at 4.32 Å and half at 4.44 Å", "energy_meV_per_magnetic_atom": 2.9}, {"order": "spins opposed in half of the O2–O2 pairs at 4.32 Å and all at 4.44 Å", "energy_meV_per_magnetic_atom": 3.4}]}, "structure": {"cell": {"a": 4.436, "c": 13.986}, "sites": [["Rb", "4e", 0, 0, 0.3478], ["Pa", "2a", 0, 0, 0], ["O", "4c", 0, 0.5, 0], ["O", "4e", 0, 0, 0.1437]], "relaxed_in": "r²SCAN", "starting_structure": "a calculated one from the Alexandria database"}, "ground_state": {"method": "r²SCAN", "program": "dft", "energy_above_hull_meV_per_atom": 72}, "notes_on_the_results": {"notes": ["By their coarse meshes of k-points, the list's energies can be several meV off.", "The polarisation is averaged over about 0.1 eV, and is negative since it favours the minority spin.", "The magnetic order is undecided, since the lowest states are too close to rank with confidence. One of them has opposed spins and no net moment, and the values are for another.", "This is the lowest state found from nine collinear starts. The list's distances and energies, per magnetic atom, are from rougher runs with fewer k-points, on the structure relaxed from parallel spins. With the full k-points, and relaxed only where that promised a gain, the best other state lies 0.1 meV per magnetic atom higher. The list leaves out the state without moments, which lies at +42. The atoms that count as magnetic here are half of the O.", "It is a half-metal, with its gap in the majority spin. The polarisation's average reaches an edge of that gap, so the polarisation isn't a half-metal's 100% in the other spin, and the crystal may only be near one.", "Spin–orbit coupling takes the ground state's density of states at the Fermi level from 0.23 to 0.46 per eV per atom."]}}